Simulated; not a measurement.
{"formula": "KPuMo2O8", "space_group": "P-3m1", "property": "band gap", "method": {"name": "HSE06, without phonons or spin–orbit coupling", "program": "dft", "known_error": "We have no test on such magnets, and in our tests on four magnetic dioxides of actinides HSE06 missed the measured gap by 0.3 eV on average."}, "notes": ["The least direct gap is taken within one spin.", "HSE06 with spin–orbit coupling isn't set up here for magnets.", "Spin–orbit coupling, which is left out, splits a partly filled f shell, and may change this gap markedly.", "The remaining notes are on the crystal's structure and ground state.", "A partly filled 5f shell has several states in r²SCAN, and a calculation can end in one that is up to 0.1 eV per atom above the lowest, with another gap and another ranking of the magnetic orders.", "r²SCAN puts the filled 5f levels of plutonium too high and the empty ones too low, so the real gap may be much wider than r²SCAN's, as it was by 1.5 to 2 eV in our tests of three dioxides.", "The ground state's two gaps alone don't show whether spin–orbit coupling has inverted the bands.", "r²SCAN can choose the wrong magnetic order, or give one to a crystal that really has none."], "caution": "The crystal's structure or ground state is in some doubt; see the notes after the results.", "structure": {"cell": {"a": 5.951, "c": 7.551}, "sites": [["K", "1a", 0, 0, 0], ["Pu", "1b", 0, 0, 0.5], ["Mo", "2d", "1/3", "2/3", 0.2197], ["O", "2d", "1/3", "2/3", 0.9917], ["O", "6i", 0.1698, 0.8302, 0.2979]], "relaxed_in": "r²SCAN", "starting_structure": "a calculated one from the Open Quantum Materials Database"}, "values": {"band_gap_eV": 2.57, "gap_type": "indirect, but nearly direct", "valence_top_at": "L", "conduction_bottom_at": "Γ", "least_direct_gap_eV": 2.59, "least_direct_gap_at": "Γ", "band_gap_with_spin_orbit_eV": null}, "ground_state": {"method": "r²SCAN", "program": "dft", "energy_above_hull_meV_per_atom": 39, "band_gap_eV": 0.79, "band_gap_with_spin_orbit_eV": 0.27, "magnetic_order": "ferromagnetic", "kind_of_order_is_decided_in_this_method": false}, "notes_on_the_results": {"notes": ["Both edges belong to the majority spin.", "The remaining notes are on the crystal's structure and ground state.", "The ground state's moments on plutonium are the spins alone, without the orbital moments that spin–orbit coupling brings. The real moments on plutonium, and their order, may be quite different, or they may vanish.", "The magnetic order is undecided, since the lowest states are too close to rank with confidence."]}, "run_times": {"this_property": ["HSE06 single point with band energies, 2 runs (12 atoms, 36 k-points, bands at 3 k-points, spin-polarised): 87 s to 7.1 min each on 16 vCPUs (Intel Xeon).", "PBEsol+U single point, 2 runs (12 atoms, 18 k-points, spin-polarised): 9 to 13 s each on 4 vCPUs (Intel Xeon).", "PBEsol+U search for the lowest filling of the orbitals (12 atoms, 18 k-points, spin-polarised, light settings): 77 s on 4 vCPUs (Intel Xeon).", "Together these used 2.4 vCPU-hours."]}}